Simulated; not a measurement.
{"material": "amorphous Ta₀.₇Hf₀.₃O₂.₃₅ on 4H-SiC", "family": "amorphous insulators on GaN and silicon carbide", "design": {"channel": "4H-SiC", "host": "Ta", "guest": "Hf", "share": 0.3, "nitrogen": 0}, "what": "one periodic stack of amorphous Ta₀.₇Hf₀.₃O₂.₃₅ and 4H-SiC(0001), with two interfaces", "formula": "Hf8Ta18C120H24O73Si120", "method": "Quenched from the melt with the learned potential PET-MAD, and partly relaxed in r²SCAN with the channel's inner planes held. The barriers use this stack's line-up, HSE06 edges for the channel, and dielectric-dependent PBE0 edges for the vibrating glass. The channel is two mirrored halves, whose backs are capped with hydrogen and face each other across a gap.", "check_against_measurements": {"summary": "Barriers for holes were compared with 18 photoemission values from three groups, mostly of simple oxides on GaN. A change of insulator within one group's values was 0.63 eV off, against 1.03 eV for predicting no change, but among the metal oxides alone it was hardly better than predicting no change. Barriers for electrons failed the same check (1.6 eV off, no better than no change), and oxynitrides, the interface's own dipole and the other properties are unchecked.", "properties": {"barrier for holes": {"bar": "missed, with an error in a change of 0.63 eV, where 0.5 was allowed and predicting no change gives 1.03", "least_change_taken_as_resolved": "0.65 eV"}}, "failed": {"barrier for electrons": "an error in a change of 1.63 eV, against a bar of 0.50 and 1.60 for predicting no change"}}, "known_limit": "Against 12 measured cases on GaN and SiC, ten of this method's conduction edges were within about 0.8 eV, as often high as low. MgO's was about 3 eV too low, and that of an oxide of Al and Ti 1.5 eV too high. So a change in the barrier for electrons between insulators was no better than predicting none.", "caveats": ["By our own rule, a cell is partly crystallised if its cations' strongest Bragg peak is over half a perfect crystal's. Glassy ones have 0.15 to 0.4 of it, and some lie between.", "The hybrid's gaps of these glasses can miss those of real films by about 2 eV either way. Silica's is 9.9 eV against a measured 8.9 (Afanas'ev and Stesmans, 2000), and MgO's barriers on GaN are 2.3 eV for holes and 0.1 for electrons, against a measured 1.2 and 2.8 (Supardan and colleagues, 2019)."], "quench_ps": 13.8, "partly_crystallised": false, "strongest_bragg_peak_of_the_cations": 0.273, "barriers_ev": {"electrons": 0.411, "holes": 2.197}, "r2scan_gap_at_one_k_point_ev": 2.591, "largest_force_left_ev_angstrom": 0.12, "structure_from_learned_potential": {"lattice_angstrom": [[9.228, 5.328, 0.0], [-9.228, 5.328, 0.0], [0.0, 0.0, 43.335]], "sites_fractional": [["Si", 0.9922, 0.5027, 0.6296], ["Si", 0.1674, 0.8378, 0.6356], ["Si", 0.0026, 0.0068, 0.6301], ["Si", 0.1663, 0.3415, 0.6317], ["Si", 0.3304, 0.673, 0.6336], ["Si", 0.3362, 0.1782, 0.6341], ["Si", 0.501, 0.5041, 0.633], ["Si", 0.6646, 0.8385, 0.633], ["Si", 0.502, 0.0085, 0.6307], ["Si", 0.665, 0.3379, 0.6323], ["Si", 0.8364, 0.6756, 0.6323], ["Si", 0.8348, 0.1753, 0.6326], ["C", 0.164, 0.6713, 0.6186], ["C", 0.3311, 0.0055, 0.6195], ["C", 0.1692, 0.1755, 0.6179], ["C", 0.3348, 0.5072, 0.6188], ["C", 0.4984, 0.8374, 0.6181], ["C", 0.5008, 0.3387, 0.6174], ["C", 0.6675, 0.673, 0.6189], ["C", 0.8322, 0.0057, 0.6186], ["C", 0.6699, 0.1744, 0.6171], ["C", 0.8281, 0.5059, 0.6168], ["C", 0.0036, 0.8387, 0.6178], ["C", 0.9995, 0.3382, 0.6168], ["Si", 0.1666, 0.6682, 0.5747], ["Si", 0.332, 0.0007, 0.5751], ["Si", 0.1678, 0.1685, 0.5744], ["Si", 0.3337, 0.5014, 0.5748], ["Si", 0.4996, 0.8335, 0.5745], ["Si", 0.5001, 0.3339, 0.5744], ["Si", 0.6668, 0.6676, 0.5748], ["Si", 0.8325, 0.0009, 0.5745], ["Si", 0.6676, 0.1683, 0.574], ["Si", 0.8318, 0.5009, 0.5739], ["Si", 0.0012, 0.8337, 0.5744], ["Si", 0.9997, 0.3336, 0.5738], ["C", 0.1667, 0.5, 0.5599], ["C", 0.3333, 0.8333, 0.5599], ["C", 0.1667, 1.0, 0.5599], ["C", 0.3333, 0.3333, 0.5599], ["C", 0.5, 0.6667, 0.5599], ["C", 0.5, 0.1667, 0.5599], ["C", 0.6667, 0.5, 0.5599], ["C", 0.8333, 0.8333, 0.5599], ["C", 0.6667, 1.0, 0.5599], ["C", 0.8333, 0.3333, 0.5599], ["C", 0.0, 0.6667, 0.5599], ["C", 0.0, 0.1667, 0.5599], ["Si", 0.1667, 0.5, 0.5162], ["Si", 0.3333, 0.8333, 0.5162], ["Si", 0.1667, 1.0, 0.5162], ["Si", 0.3333, 0.3333, 0.5162], ["Si", 0.5, 0.6667, 0.5162], ["Si", 0.5, 0.1667, 0.5162], ["Si", 0.6667, 0.5, 0.5162], ["Si", 0.8333, 0.8333, 0.5162], ["Si", 0.6667, 1.0, 0.5162], ["Si", 0.8333, 0.3333, 0.5162], ["Si", 0.0, 0.6667, 0.5162], ["Si", 0.0, 0.1667, 0.5162], ["C", 0.1667, 0.6667, 0.5016], ["C", 0.3333, 0.0, 0.5016], ["C", 0.1667, 0.1667, 0.5016], ["C", 0.3333, 0.5, 0.5016], ["C", 0.5, 0.8333, 0.5016], ["C", 0.5, 0.3333, 0.5016], ["C", 0.6667, 0.6667, 0.5016], ["C", 0.8333, 0.0, 0.5016], ["C", 0.6667, 0.1667, 0.5016], ["C", 0.8333, 0.5, 0.5016], ["C", 0.0, 0.8333, 0.5016], ["C", 0.0, 0.3333, 0.5016], ["Si", 0.1667, 0.6667, 0.4581], ["Si", 0.3333, 0.0, 0.4581], ["Si", 0.1667, 0.1667, 0.4581], ["Si", 0.3333, 0.5, 0.4581], ["Si", 0.5, 0.8333, 0.4581], ["Si", 0.5, 0.3333, 0.4581], ["Si", 0.6667, 0.6667, 0.4581], ["Si", 0.8333, 0.0, 0.4581], ["Si", 0.6667, 0.1667, 0.4581], ["Si", 0.8333, 0.5, 0.4581], ["Si", 0.0, 0.8333, 0.4581], ["Si", 0.0, 0.3333, 0.4581], ["C", 1.0, 0.5, 0.4437], ["C", 0.1667, 0.8333, 0.4437], ["C", 0.0, 0.0, 0.4437], ["C", 0.1667, 0.3333, 0.4437], ["C", 0.3333, 0.6667, 0.4437], ["C", 0.3333, 0.1667, 0.4437], ["C", 0.5, 0.5, 0.4437], ["C", 0.6667, 0.8333, 0.4437], ["C", 0.5, 1.0, 0.4437], ["C", 0.6667, 0.3333, 0.4437], ["C", 0.8333, 0.6667, 0.4437], ["C", 0.8333, 0.1667, 0.4437], ["Si", 1.0, 0.5, 0.4], ["Si", 0.1667, 0.8333, 0.4], ["Si", 0.0, 0.0, 0.4], ["Si", 0.1667, 0.3333, 0.4], ["Si", 0.3333, 0.6667, 0.4], ["Si", 0.3333, 0.1667, 0.4], ["Si", 0.5, 0.5, 0.4], ["Si", 0.6667, 0.8333, 0.4], ["Si", 0.5, 1.0, 0.4], ["Si", 0.6667, 0.3333, 0.4], ["Si", 0.8333, 0.6667, 0.4], ["Si", 0.8333, 0.1667, 0.4], ["C", 0.1667, 0.6667, 0.3854], ["C", 0.3333, 0.0, 0.3854], ["C", 0.1667, 0.1667, 0.3854], ["C", 0.3333, 0.5, 0.3854], ["C", 0.5, 0.8333, 0.3854], ["C", 0.5, 0.3333, 0.3854], ["C", 0.6667, 0.6667, 0.3854], ["C", 0.8333, 0.0, 0.3854], ["C", 0.6667, 0.1667, 0.3854], ["C", 0.8333, 0.5, 0.3854], ["C", 0.0, 0.8333, 0.3854], ["C", 0.0, 0.3333, 0.3854], ["H", 0.1667, 0.6667, 0.3607], ["H", 0.3333, 0.0, 0.3607], ["H", 0.1667, 0.1667, 0.3607], ["H", 0.3333, 0.5, 0.3607], ["H", 0.5, 0.8333, 0.3607], ["H", 0.5, 0.3333, 0.3607], ["H", 0.6667, 0.6667, 0.3607], ["H", 0.8333, 0.0, 0.3607], ["H", 0.6667, 0.1667, 0.3607], ["H", 0.8333, 0.5, 0.3607], ["H", 0.0, 0.8333, 0.3607], ["H", 0.0, 0.3333, 0.3607], ["Si", 0.0044, 0.5027, 0.9999], ["Si", 0.1674, 0.8374, 0.9985], ["Si", 0.9981, 0.9991, 0.0008], ["Si", 0.1677, 0.3368, 0.0003], ["Si", 0.3379, 0.668, 0.0016], ["Si", 0.3346, 0.1685, 0.0008], ["Si", 0.499, 0.4976, 0.9998], ["Si", 0.6656, 0.8318, 0.0007], ["Si", 0.5011, 0.9951, 0.9977], ["Si", 0.673, 0.3398, 0.9983], ["Si", 0.8356, 0.6663, 0.0002], ["Si", 0.8344, 0.1667, 0.0005], ["C", 0.1699, 0.6701, 0.0136], ["C", 0.3361, 0.0008, 0.0131], ["C", 0.1662, 0.1684, 0.0144], ["C", 0.3344, 0.5003, 0.0152], ["C", 0.5013, 0.8333, 0.0154], ["C", 0.5033, 0.3342, 0.0143], ["C", 0.6666, 0.665, 0.0139], ["C", 0.8322, 0.9995, 0.0147], ["C", 0.6662, 0.1668, 0.0126], ["C", 0.8385, 0.5016, 0.0149], ["C", 0.0012, 0.8343, 0.0148], ["C", 0.0009, 0.3348, 0.0143], ["Si", 0.1668, 0.6676, 0.0578], ["Si", 0.3341, 1.0, 0.0574], ["Si", 0.1665, 0.1671, 0.0581], ["Si", 0.3337, 0.4999, 0.0585], ["Si", 0.5002, 0.8336, 0.0584], ["Si", 0.501, 0.3336, 0.0578], ["Si", 0.6665, 0.6661, 0.0578], ["Si", 0.8329, 0.9998, 0.0582], ["Si", 0.666, 0.1666, 0.0572], ["Si", 0.8344, 0.5001, 0.058], ["Si", 0.0004, 0.8334, 0.058], ["Si", 1.0, 0.3337, 0.0581], ["C", 0.1667, 0.5, 0.0725], ["C", 0.3333, 0.8333, 0.0725], ["C", 0.1667, 1.0, 0.0725], ["C", 0.3333, 0.3333, 0.0725], ["C", 0.5, 0.6667, 0.0725], ["C", 0.5, 0.1667, 0.0725], ["C", 0.6667, 0.5, 0.0725], ["C", 0.8333, 0.8333, 0.0725], ["C", 0.6667, 1.0, 0.0725], ["C", 0.8333, 0.3333, 0.0725], ["C", 0.0, 0.6667, 0.0725], ["C", 0.0, 0.1667, 0.0725], ["Si", 0.1667, 0.5, 0.1162], ["Si", 0.3333, 0.8333, 0.1162], ["Si", 0.1667, 1.0, 0.1162], ["Si", 0.3333, 0.3333, 0.1162], ["Si", 0.5, 0.6667, 0.1162], ["Si", 0.5, 0.1667, 0.1162], ["Si", 0.6667, 0.5, 0.1162], ["Si", 0.8333, 0.8333, 0.1162], ["Si", 0.6667, 1.0, 0.1162], ["Si", 0.8333, 0.3333, 0.1162], ["Si", 0.0, 0.6667, 0.1162], ["Si", 0.0, 0.1667, 0.1162], ["C", 0.1667, 0.6667, 0.1308], ["C", 0.3333, 0.0, 0.1308], ["C", 0.1667, 0.1667, 0.1308], ["C", 0.3333, 0.5, 0.1308], ["C", 0.5, 0.8333, 0.1308], ["C", 0.5, 0.3333, 0.1308], ["C", 0.6667, 0.6667, 0.1308], ["C", 0.8333, 0.0, 0.1308], ["C", 0.6667, 0.1667, 0.1308], ["C", 0.8333, 0.5, 0.1308], ["C", 0.0, 0.8333, 0.1308], ["C", 0.0, 0.3333, 0.1308], ["Si", 0.1667, 0.6667, 0.1743], ["Si", 0.3333, 0.0, 0.1743], ["Si", 0.1667, 0.1667, 0.1743], ["Si", 0.3333, 0.5, 0.1743], ["Si", 0.5, 0.8333, 0.1743], ["Si", 0.5, 0.3333, 0.1743], ["Si", 0.6667, 0.6667, 0.1743], ["Si", 0.8333, 0.0, 0.1743], ["Si", 0.6667, 0.1667, 0.1743], ["Si", 0.8333, 0.5, 0.1743], ["Si", 0.0, 0.8333, 0.1743], ["Si", 0.0, 0.3333, 0.1743], ["C", 1.0, 0.5, 0.1887], ["C", 0.1667, 0.8333, 0.1887], ["C", 0.0, 0.0, 0.1887], ["C", 0.1667, 0.3333, 0.1887], ["C", 0.3333, 0.6667, 0.1887], ["C", 0.3333, 0.1667, 0.1887], ["C", 0.5, 0.5, 0.1887], ["C", 0.6667, 0.8333, 0.1887], ["C", 0.5, 1.0, 0.1887], ["C", 0.6667, 0.3333, 0.1887], ["C", 0.8333, 0.6667, 0.1887], ["C", 0.8333, 0.1667, 0.1887], ["Si", 1.0, 0.5, 0.2324], ["Si", 0.1667, 0.8333, 0.2324], ["Si", 0.0, 0.0, 0.2324], ["Si", 0.1667, 0.3333, 0.2324], ["Si", 0.3333, 0.6667, 0.2324], ["Si", 0.3333, 0.1667, 0.2324], ["Si", 0.5, 0.5, 0.2324], ["Si", 0.6667, 0.8333, 0.2324], ["Si", 0.5, 1.0, 0.2324], ["Si", 0.6667, 0.3333, 0.2324], ["Si", 0.8333, 0.6667, 0.2324], ["Si", 0.8333, 0.1667, 0.2324], ["C", 0.1667, 0.6667, 0.247], ["C", 0.3333, 0.0, 0.247], ["C", 0.1667, 0.1667, 0.247], ["C", 0.3333, 0.5, 0.247], ["C", 0.5, 0.8333, 0.247], ["C", 0.5, 0.3333, 0.247], ["C", 0.6667, 0.6667, 0.247], ["C", 0.8333, 0.0, 0.247], ["C", 0.6667, 0.1667, 0.247], ["C", 0.8333, 0.5, 0.247], ["C", 0.0, 0.8333, 0.247], ["C", 0.0, 0.3333, 0.247], ["H", 0.1667, 0.6667, 0.2717], ["H", 0.3333, 0.0, 0.2717], ["H", 0.1667, 0.1667, 0.2717], ["H", 0.3333, 0.5, 0.2717], ["H", 0.5, 0.8333, 0.2717], ["H", 0.5, 0.3333, 0.2717], ["H", 0.6667, 0.6667, 0.2717], ["H", 0.8333, 0.0, 0.2717], ["H", 0.6667, 0.1667, 0.2717], ["H", 0.8333, 0.5, 0.2717], ["H", 0.0, 0.8333, 0.2717], ["H", 0.0, 0.3333, 0.2717], ["O", 0.6067, 0.2156, 0.8668], ["Ta", 0.2682, 0.7494, 0.7094], ["O", 0.6989, 0.4313, 0.8303], ["O", 0.1628, 0.8493, 0.9609], ["O", 0.5194, 0.6657, 0.7961], ["O", 0.9519, 0.7271, 0.9108], ["O", 0.9761, 0.6759, 0.8474], ["Ta", 0.8077, 0.1665, 0.9205], ["O", 0.1956, 0.1292, 0.9119], ["O", 0.8812, 0.6395, 0.792], ["O", 0.7256, 0.0678, 0.7302], ["O", 0.6614, 0.3349, 0.6708], ["O", 0.6642, 0.4891, 0.7182], ["O", 0.8447, 0.1669, 0.9626], ["Hf", 0.8515, 0.5213, 0.9316], ["Ta", 0.0012, 0.8905, 0.7016], ["O", 0.1477, 0.0357, 0.7252], ["Ta", 0.5652, 0.3645, 0.866], ["O", 0.0856, 0.0017, 0.8398], ["O", 0.9464, 0.4271, 0.7809], ["Ta", 0.0789, 0.3631, 0.8144], ["O", 0.9641, 0.1927, 0.7896], ["O", 0.6969, 0.3674, 0.9616], ["Hf", 0.6279, 0.1552, 0.7012], ["O", 0.5018, 0.4956, 0.6704], ["O", 0.0214, 0.2691, 0.7308], ["Ta", 0.5279, 0.8293, 0.9311], ["O", 0.9889, 0.9922, 0.9632], ["O", 0.6212, 0.7519, 0.9051], ["O", 0.3048, 0.1254, 0.7878], ["O", 0.8725, 0.3112, 0.8345], ["Hf", 0.778, 0.7242, 0.8855], ["O", 0.9583, 0.1948, 0.8959], ["O", 0.308, 0.6391, 0.7413], ["O", 0.5646, 0.5695, 0.8574], ["O", 0.5774, 0.7014, 0.7368], ["O", 0.8228, 0.338, 0.7206], ["Ta", 0.5533, 0.7243, 0.837], ["O", 0.9652, 0.7256, 0.7255], ["O", 0.4763, 0.877, 0.7135], ["O", 0.5183, 0.0284, 0.6673], ["O", 0.0212, 0.5092, 0.9607], ["O", 0.3174, 0.6829, 0.6709], ["Ta", 0.0129, 0.3599, 0.6959], ["O", 0.1766, 0.3578, 0.9621], ["O", 0.3457, 0.6653, 0.9629], ["O", 0.1644, 0.86, 0.8042], ["O", 0.2636, 0.4335, 0.9102], ["O", 0.4918, 0.1976, 0.7213], ["O", 0.6333, 0.0034, 0.9076], ["Ta", 0.6554, 0.8681, 0.7141], ["Ta", 0.1949, 0.5375, 0.9322], ["O", 0.3767, 0.6987, 0.8496], ["O", 0.4673, 0.3424, 0.9057], ["Hf", 0.0663, 0.922, 0.9315], ["O", 0.0731, 0.5542, 0.9024], ["O", 0.6507, 0.8266, 0.9631], ["Hf", 0.8577, 0.5425, 0.703], ["O", 0.8511, 0.9072, 0.7186], ["Ta", 0.4788, 0.3565, 0.7029], ["O", 0.3253, 0.1791, 0.9632], ["O", 0.7259, 0.5122, 0.8939], ["O", 0.1048, 0.5496, 0.8302], ["O", 0.8416, 0.6612, 0.9631], ["O", 0.246, 0.4434, 0.7886], ["O", 0.8433, 0.1949, 0.6712], ["O", 0.2494, 0.8638, 0.7408], ["O", 0.3496, 0.2086, 0.6711], ["Ta", 0.2985, 0.0368, 0.8319], ["O", 0.0861, 0.5569, 0.7124], ["O", 0.5013, 0.965, 0.9606], ["O", 0.0113, 0.0047, 0.6671], ["O", 0.7926, 0.7885, 0.8394], ["O", 0.9338, 0.9362, 0.8945], ["O", 0.9895, 0.9232, 0.7786], ["Ta", 0.3995, 0.557, 0.76], ["O", 0.2537, 0.9008, 0.8657], ["O", 0.1505, 0.3528, 0.6696], ["O", 0.3677, 0.2251, 0.8504], ["Hf", 0.6682, 0.1229, 0.832], ["O", 0.8567, 0.6879, 0.6703], ["O", 0.1389, 0.297, 0.8463], ["Ta", 0.8579, 0.2386, 0.7609], ["Hf", 0.1974, 0.6948, 0.8669], ["O", 0.381, 0.404, 0.7338], ["O", 0.6584, 0.8391, 0.671], ["Ta", 0.3389, 0.3257, 0.9351], ["O", 0.8085, 0.3295, 0.9118], ["O", 0.4599, 0.0305, 0.8207], ["O", 0.6567, 0.9339, 0.839], ["O", 0.4746, 0.476, 0.9621], ["O", 0.9564, 0.4815, 0.6663], ["O", 0.1653, 0.8327, 0.6748], ["Hf", 0.0833, 0.1271, 0.8751], ["Ta", 0.9569, 0.8158, 0.8156], ["O", 0.6956, 0.1616, 0.786], ["Ta", 0.1809, 0.9705, 0.7645], ["Ta", 0.8938, 0.5059, 0.8197], ["O", 0.3355, 0.723, 0.9099]]}, "structure_after_r2scan": {"lattice_angstrom": [[9.228, 5.328, 0.0], [-9.228, 5.328, 0.0], [0.0, 0.0, 43.335]], "sites_fractional": [["Si", 0.9921, 0.4981, 0.6301], ["Si", 0.1649, 0.8353, 0.6343], ["Si", 0.0005, 0.002, 0.6305], ["Si", 0.1658, 0.3365, 0.6313], ["Si", 0.3291, 0.6693, 0.6336], ["Si", 0.3351, 0.1725, 0.6336], ["Si", 0.5002, 0.4992, 0.6333], ["Si", 0.6638, 0.833, 0.6327], ["Si", 0.4999, 0.0024, 0.6309], ["Si", 0.6637, 0.3325, 0.6322], ["Si", 0.835, 0.6694, 0.6323], ["Si", 0.8334, 0.17, 0.6321], ["C", 0.1628, 0.6676, 0.6187], ["C", 0.331, 0.0017, 0.619], ["C", 0.1676, 0.1703, 0.618], ["C", 0.3342, 0.5037, 0.6192], ["C", 0.4976, 0.8331, 0.6182], ["C", 0.4999, 0.3347, 0.6175], ["C", 0.6664, 0.6679, 0.6189], ["C", 0.8311, 0.0012, 0.6185], ["C", 0.6676, 0.169, 0.6173], ["C", 0.8281, 0.5008, 0.6171], ["C", 0.0005, 0.8347, 0.6175], ["C", 0.9989, 0.3343, 0.6168], ["Si", 0.1661, 0.6673, 0.5747], ["Si", 0.3323, 0.0002, 0.5749], ["Si", 0.1675, 0.1675, 0.5744], ["Si", 0.3338, 0.5009, 0.5749], ["Si", 0.4994, 0.8327, 0.5745], ["Si", 0.5001, 0.3334, 0.5744], ["Si", 0.6666, 0.6665, 0.5748], ["Si", 0.8324, 0.0001, 0.5745], ["Si", 0.6672, 0.1674, 0.5741], ["Si", 0.8317, 0.5, 0.574], ["Si", 0.0004, 0.8331, 0.5743], ["Si", 0.9996, 0.3331, 0.5738], ["C", 0.1667, 0.5, 0.5599], ["C", 0.3333, 0.8333, 0.5599], ["C", 0.1667, 1.0, 0.5599], ["C", 0.3333, 0.3333, 0.5599], ["C", 0.5, 0.6667, 0.5599], ["C", 0.5, 0.1667, 0.5599], ["C", 0.6667, 0.5, 0.5599], ["C", 0.8333, 0.8333, 0.5599], ["C", 0.6667, 1.0, 0.5599], ["C", 0.8333, 0.3333, 0.5599], ["C", 0.0, 0.6667, 0.5599], ["C", 0.0, 0.1667, 0.5599], ["Si", 0.1667, 0.5, 0.5162], ["Si", 0.3333, 0.8333, 0.5162], ["Si", 0.1667, 1.0, 0.5162], ["Si", 0.3333, 0.3333, 0.5162], ["Si", 0.5, 0.6667, 0.5162], ["Si", 0.5, 0.1667, 0.5162], ["Si", 0.6667, 0.5, 0.5162], ["Si", 0.8333, 0.8333, 0.5162], ["Si", 0.6667, 1.0, 0.5162], ["Si", 0.8333, 0.3333, 0.5162], ["Si", 0.0, 0.6667, 0.5162], ["Si", 0.0, 0.1667, 0.5162], ["C", 0.1667, 0.6667, 0.5016], ["C", 0.3333, 0.0, 0.5016], ["C", 0.1667, 0.1667, 0.5016], ["C", 0.3333, 0.5, 0.5016], ["C", 0.5, 0.8333, 0.5016], ["C", 0.5, 0.3333, 0.5016], ["C", 0.6667, 0.6667, 0.5016], ["C", 0.8333, 0.0, 0.5016], ["C", 0.6667, 0.1667, 0.5016], ["C", 0.8333, 0.5, 0.5016], ["C", 0.0, 0.8333, 0.5016], ["C", 0.0, 0.3333, 0.5016], ["Si", 0.1667, 0.6667, 0.4581], ["Si", 0.3333, 0.0, 0.4581], ["Si", 0.1667, 0.1667, 0.4581], ["Si", 0.3333, 0.5, 0.4581], ["Si", 0.5, 0.8333, 0.4581], ["Si", 0.5, 0.3333, 0.4581], ["Si", 0.6667, 0.6667, 0.4581], ["Si", 0.8333, 0.0, 0.4581], ["Si", 0.6667, 0.1667, 0.4581], ["Si", 0.8333, 0.5, 0.4581], ["Si", 0.0, 0.8333, 0.4581], ["Si", 0.0, 0.3333, 0.4581], ["C", 1.0, 0.5, 0.4437], ["C", 0.1667, 0.8333, 0.4437], ["C", 0.0, 0.0, 0.4437], ["C", 0.1667, 0.3333, 0.4437], ["C", 0.3333, 0.6667, 0.4437], ["C", 0.3333, 0.1667, 0.4437], ["C", 0.5, 0.5, 0.4437], ["C", 0.6667, 0.8333, 0.4437], ["C", 0.5, 1.0, 0.4437], ["C", 0.6667, 0.3333, 0.4437], ["C", 0.8333, 0.6667, 0.4437], ["C", 0.8333, 0.1667, 0.4437], ["Si", 1.0, 0.5, 0.4], ["Si", 0.1667, 0.8333, 0.4], ["Si", 0.0, 0.0, 0.4], ["Si", 0.1667, 0.3333, 0.4], ["Si", 0.3333, 0.6667, 0.4], ["Si", 0.3333, 0.1667, 0.4], ["Si", 0.5, 0.5, 0.4], ["Si", 0.6667, 0.8333, 0.4], ["Si", 0.5, 1.0, 0.4], ["Si", 0.6667, 0.3333, 0.4], ["Si", 0.8333, 0.6667, 0.4], ["Si", 0.8333, 0.1667, 0.4], ["C", 0.1667, 0.6667, 0.3854], ["C", 0.3333, 0.0, 0.3854], ["C", 0.1667, 0.1667, 0.3854], ["C", 0.3333, 0.5, 0.3854], ["C", 0.5, 0.8333, 0.3854], ["C", 0.5, 0.3333, 0.3854], ["C", 0.6667, 0.6667, 0.3854], ["C", 0.8333, 0.0, 0.3854], ["C", 0.6667, 0.1667, 0.3854], ["C", 0.8333, 0.5, 0.3854], ["C", 0.0, 0.8333, 0.3854], ["C", 0.0, 0.3333, 0.3854], ["H", 0.1667, 0.6667, 0.3607], ["H", 0.3333, 0.0, 0.3607], ["H", 0.1667, 0.1667, 0.3607], ["H", 0.3333, 0.5, 0.3607], ["H", 0.5, 0.8333, 0.3607], ["H", 0.5, 0.3333, 0.3607], ["H", 0.6667, 0.6667, 0.3607], ["H", 0.8333, 0.0, 0.3607], ["H", 0.6667, 0.1667, 0.3607], ["H", 0.8333, 0.5, 0.3607], ["H", 0.0, 0.8333, 0.3607], ["H", 0.0, 0.3333, 0.3607], ["Si", 0.0045, 0.4991, 0.0004], ["Si", 0.1677, 0.8342, 0.9992], ["Si", 0.9972, 0.9961, 0.0013], ["Si", 0.1666, 0.3323, 0.0006], ["Si", 0.3368, 0.664, 0.0018], ["Si", 0.3338, 0.1643, 0.0015], ["Si", 0.4974, 0.4927, 0.9994], ["Si", 0.6649, 0.8285, 0.0007], ["Si", 0.5001, 0.9916, 0.9977], ["Si", 0.6723, 0.3375, 0.9987], ["Si", 0.8377, 0.6657, 0.9996], ["Si", 0.8336, 0.1633, 0.0008], ["C", 0.1697, 0.667, 0.0138], ["C", 0.3363, 0.9978, 0.0135], ["C", 0.1656, 0.1651, 0.0146], ["C", 0.3341, 0.497, 0.0151], ["C", 0.5007, 0.8301, 0.0154], ["C", 0.5025, 0.3312, 0.0144], ["C", 0.6666, 0.6615, 0.0131], ["C", 0.831, 0.9966, 0.015], ["C", 0.6656, 0.1644, 0.0125], ["C", 0.8387, 0.5003, 0.0147], ["C", 0.0014, 0.8321, 0.0152], ["C", 0.0001, 0.3312, 0.0145], ["Si", 0.1669, 0.667, 0.0579], ["Si", 0.3342, 0.9994, 0.0576], ["Si", 0.1662, 0.1665, 0.0582], ["Si", 0.3338, 0.4993, 0.0584], ["Si", 0.5001, 0.8331, 0.0584], ["Si", 0.5008, 0.3332, 0.0579], ["Si", 0.6664, 0.6653, 0.0575], ["Si", 0.8325, 0.9991, 0.0583], ["Si", 0.6657, 0.166, 0.0572], ["Si", 0.8345, 0.5001, 0.058], ["Si", 0.0002, 0.8328, 0.0582], ["Si", 0.9998, 0.333, 0.0582], ["C", 0.1667, 0.5, 0.0725], ["C", 0.3333, 0.8333, 0.0725], ["C", 0.1667, 1.0, 0.0725], ["C", 0.3333, 0.3333, 0.0725], ["C", 0.5, 0.6667, 0.0725], ["C", 0.5, 0.1667, 0.0725], ["C", 0.6667, 0.5, 0.0725], ["C", 0.8333, 0.8333, 0.0725], ["C", 0.6667, 1.0, 0.0725], ["C", 0.8333, 0.3333, 0.0725], ["C", 0.0, 0.6667, 0.0725], ["C", 0.0, 0.1667, 0.0725], ["Si", 0.1667, 0.5, 0.1162], ["Si", 0.3333, 0.8333, 0.1162], ["Si", 0.1667, 1.0, 0.1162], ["Si", 0.3333, 0.3333, 0.1162], ["Si", 0.5, 0.6667, 0.1162], ["Si", 0.5, 0.1667, 0.1162], ["Si", 0.6667, 0.5, 0.1162], ["Si", 0.8333, 0.8333, 0.1162], ["Si", 0.6667, 1.0, 0.1162], ["Si", 0.8333, 0.3333, 0.1162], ["Si", 0.0, 0.6667, 0.1162], ["Si", 0.0, 0.1667, 0.1162], ["C", 0.1667, 0.6667, 0.1308], ["C", 0.3333, 0.0, 0.1308], ["C", 0.1667, 0.1667, 0.1308], ["C", 0.3333, 0.5, 0.1308], ["C", 0.5, 0.8333, 0.1308], ["C", 0.5, 0.3333, 0.1308], ["C", 0.6667, 0.6667, 0.1308], ["C", 0.8333, 0.0, 0.1308], ["C", 0.6667, 0.1667, 0.1308], ["C", 0.8333, 0.5, 0.1308], ["C", 0.0, 0.8333, 0.1308], ["C", 0.0, 0.3333, 0.1308], ["Si", 0.1667, 0.6667, 0.1743], ["Si", 0.3333, 0.0, 0.1743], ["Si", 0.1667, 0.1667, 0.1743], ["Si", 0.3333, 0.5, 0.1743], ["Si", 0.5, 0.8333, 0.1743], ["Si", 0.5, 0.3333, 0.1743], ["Si", 0.6667, 0.6667, 0.1743], ["Si", 0.8333, 0.0, 0.1743], ["Si", 0.6667, 0.1667, 0.1743], ["Si", 0.8333, 0.5, 0.1743], ["Si", 0.0, 0.8333, 0.1743], ["Si", 0.0, 0.3333, 0.1743], ["C", 1.0, 0.5, 0.1887], ["C", 0.1667, 0.8333, 0.1887], ["C", 0.0, 0.0, 0.1887], ["C", 0.1667, 0.3333, 0.1887], ["C", 0.3333, 0.6667, 0.1887], ["C", 0.3333, 0.1667, 0.1887], ["C", 0.5, 0.5, 0.1887], ["C", 0.6667, 0.8333, 0.1887], ["C", 0.5, 1.0, 0.1887], ["C", 0.6667, 0.3333, 0.1887], ["C", 0.8333, 0.6667, 0.1887], ["C", 0.8333, 0.1667, 0.1887], ["Si", 1.0, 0.5, 0.2324], ["Si", 0.1667, 0.8333, 0.2324], ["Si", 0.0, 0.0, 0.2324], ["Si", 0.1667, 0.3333, 0.2324], ["Si", 0.3333, 0.6667, 0.2324], ["Si", 0.3333, 0.1667, 0.2324], ["Si", 0.5, 0.5, 0.2324], ["Si", 0.6667, 0.8333, 0.2324], ["Si", 0.5, 1.0, 0.2324], ["Si", 0.6667, 0.3333, 0.2324], ["Si", 0.8333, 0.6667, 0.2324], ["Si", 0.8333, 0.1667, 0.2324], ["C", 0.1667, 0.6667, 0.247], ["C", 0.3333, 0.0, 0.247], ["C", 0.1667, 0.1667, 0.247], ["C", 0.3333, 0.5, 0.247], ["C", 0.5, 0.8333, 0.247], ["C", 0.5, 0.3333, 0.247], ["C", 0.6667, 0.6667, 0.247], ["C", 0.8333, 0.0, 0.247], ["C", 0.6667, 0.1667, 0.247], ["C", 0.8333, 0.5, 0.247], ["C", 0.0, 0.8333, 0.247], ["C", 0.0, 0.3333, 0.247], ["H", 0.1667, 0.6667, 0.2717], ["H", 0.3333, 0.0, 0.2717], ["H", 0.1667, 0.1667, 0.2717], ["H", 0.3333, 0.5, 0.2717], ["H", 0.5, 0.8333, 0.2717], ["H", 0.5, 0.3333, 0.2717], ["H", 0.6667, 0.6667, 0.2717], ["H", 0.8333, 0.0, 0.2717], ["H", 0.6667, 0.1667, 0.2717], ["H", 0.8333, 0.5, 0.2717], ["H", 0.0, 0.8333, 0.2717], ["H", 0.0, 0.3333, 0.2717], ["O", 0.6103, 0.1855, 0.8676], ["Ta", 0.2796, 0.7297, 0.7124], ["O", 0.705, 0.407, 0.8326], ["O", 0.1628, 0.842, 0.9616], ["O", 0.524, 0.6316, 0.797], ["O", 0.9482, 0.7068, 0.9091], ["O", 0.9857, 0.6475, 0.8475], ["Ta", 0.8028, 0.1484, 0.9209], ["O", 0.1814, 0.1041, 0.9132], ["O", 0.8808, 0.6082, 0.7933], ["O", 0.7321, 0.0497, 0.7287], ["O", 0.6596, 0.3246, 0.6709], ["O", 0.6675, 0.4772, 0.7185], ["O", 0.842, 0.1588, 0.963], ["Hf", 0.8542, 0.5077, 0.9321], ["Ta", 0.0172, 0.8803, 0.6995], ["O", 0.1495, 0.0219, 0.7262], ["Ta", 0.5685, 0.3336, 0.8673], ["O", 0.0828, 0.9659, 0.8427], ["O", 0.9494, 0.3996, 0.7811], ["Ta", 0.0804, 0.3301, 0.8136], ["O", 0.9666, 0.1647, 0.7877], ["O", 0.6962, 0.3698, 0.9621], ["Hf", 0.6335, 0.1407, 0.7004], ["O", 0.5026, 0.4863, 0.6708], ["O", 0.0223, 0.2501, 0.7298], ["Ta", 0.5199, 0.8159, 0.9317], ["O", 0.9843, 0.9854, 0.964], ["O", 0.6053, 0.7276, 0.9064], ["O", 0.2925, 0.0995, 0.7887], ["O", 0.8705, 0.2768, 0.8339], ["Hf", 0.7621, 0.6966, 0.8874], ["O", 0.9568, 0.181, 0.8968], ["O", 0.3122, 0.6211, 0.7439], ["O", 0.5613, 0.5433, 0.8594], ["O", 0.5785, 0.6824, 0.7376], ["O", 0.8254, 0.3235, 0.721], ["Ta", 0.549, 0.6931, 0.8377], ["O", 0.9762, 0.7159, 0.725], ["O", 0.4825, 0.8569, 0.7153], ["O", 0.5124, 0.0135, 0.6678], ["O", 0.0222, 0.5021, 0.9614], ["O", 0.3155, 0.6767, 0.6713], ["Ta", 0.0137, 0.3465, 0.6958], ["O", 0.1735, 0.3478, 0.9623], ["O", 0.3433, 0.6564, 0.963], ["O", 0.1631, 0.8337, 0.8042], ["O", 0.2653, 0.4194, 0.9102], ["O", 0.4986, 0.1846, 0.7207], ["O", 0.6285, 0.9854, 0.9074], ["Ta", 0.6662, 0.8495, 0.714], ["Ta", 0.1927, 0.5203, 0.9326], ["O", 0.3723, 0.6683, 0.8493], ["O", 0.4615, 0.3095, 0.9064], ["Hf", 0.0471, 0.894, 0.9338], ["O", 0.067, 0.5289, 0.9027], ["O", 0.6489, 0.82, 0.9629], ["Hf", 0.8597, 0.5318, 0.7032], ["O", 0.8552, 0.8816, 0.7181], ["Ta", 0.4842, 0.3417, 0.7019], ["O", 0.3251, 0.1697, 0.964], ["O", 0.7197, 0.4881, 0.8955], ["O", 0.1035, 0.5126, 0.8313], ["O", 0.8561, 0.6692, 0.9621], ["O", 0.2495, 0.4176, 0.7888], ["O", 0.8397, 0.1861, 0.6708], ["O", 0.2529, 0.8482, 0.7411], ["O", 0.3495, 0.1966, 0.6709], ["Ta", 0.2979, 0.0116, 0.8317], ["O", 0.092, 0.5397, 0.7133], ["O", 0.498, 0.9576, 0.9606], ["O", 0.0073, 0.9984, 0.6677], ["O", 0.7924, 0.7568, 0.8413], ["O", 0.9109, 0.9104, 0.897], ["O", 0.9816, 0.8924, 0.7803], ["Ta", 0.4064, 0.534, 0.7604], ["O", 0.2613, 0.8755, 0.8647], ["O", 0.1513, 0.3429, 0.6694], ["O", 0.3773, 0.2021, 0.8496], ["Hf", 0.6658, 0.0911, 0.8313], ["O", 0.8547, 0.6742, 0.6703], ["O", 0.1312, 0.2546, 0.8454], ["Ta", 0.8595, 0.2143, 0.7599], ["Hf", 0.1934, 0.6676, 0.8668], ["O", 0.3841, 0.3835, 0.7337], ["O", 0.6594, 0.8292, 0.6708], ["Ta", 0.3376, 0.3093, 0.9349], ["O", 0.8012, 0.3107, 0.9136], ["O", 0.4604, 0.0088, 0.8192], ["O", 0.655, 0.9034, 0.8389], ["O", 0.4711, 0.4652, 0.9614], ["O", 0.9579, 0.4728, 0.667], ["O", 0.1562, 0.8349, 0.6731], ["Hf", 0.0652, 0.092, 0.8769], ["Ta", 0.9557, 0.7851, 0.8169], ["O", 0.6978, 0.1301, 0.7854], ["Ta", 0.1727, 0.9454, 0.7648], ["Ta", 0.8984, 0.4757, 0.8202], ["O", 0.3277, 0.7048, 0.9098]]}, "definitions": "The barrier for holes is the channel's valence edge less the insulator's, and that for electrons is the insulator's conduction edge less the channel's. By our own rule, the glass's valence edge passes over one filled level for every 20 anions, which in oxides usually puts it 0.2 to 0.7 eV under the highest, and with nitrogen can put it further. Its conduction edge passes over up to as many empty levels that are spread over fewer than ten atoms.", "run_times": ["r²SCAN and HSE06 on the channel's crystal (8 atoms): 8 s on 16 vCPUs (Intel Xeon).", "melt, quench and vibrations of the glass with PET-MAD, 6 runs (97 atoms): 1,628 to 2,008 s each on 4 vCPUs (AMD EPYC).", "r²SCAN relaxation of the glass in the DFT code, 6 runs (97 atoms): 129 to 604 s each on 16 vCPUs (AMD EPYC, Intel Xeon).", "levels of the glass in the DFT code, once with HSE06 and twice with dielectric-dependent PBE0, 6 runs (97 atoms): 219 to 440 s each on 16 vCPUs (AMD EPYC, Intel Xeon).", "melt and quench of the insulator on the channel with PET-MAD, 10 runs (267 atoms): 796 to 1,703 s each on 16 vCPUs (AMD EPYC, Intel Xeon).", "r²SCAN relaxation of the stack in the DFT code, 10 runs (363 atoms): 276 to 622 s each on 16 vCPUs (AMD EPYC, Intel Xeon)."]}